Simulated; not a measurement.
{"formula": "LaICl2", "space_group": "P2_1/m", "property": "Bader charges", "method": {"name": "r²SCAN+rVV10, with Bader's analysis of the density", "program": "our DFT code", "known_error": "In our tests on over 100 crystals, our DFT code's and VASP's mean charges of an element differed by 0.01 e in the median, and by about 0.3 e at most, in perchlorates, where our DFT code's match a calculation with all the electrons."}, "notes": ["A Bader charge is not an oxidation state: in a salt it's usually smaller, and in an alloy it also counts how the atoms share the space.", "Our own script averages the atoms' charges, and gives any maximum of the density on a bond between two like atoms of a non-metal or metalloid to those atoms.", "The values leave out spin–orbit coupling.", "The remaining notes are on the crystal's structure and ground state.", "The gap of a halide in r²SCAN+rVV10 is typically 25 to 35% too narrow, by our tests.", "With spin–orbit coupling a gap in r²SCAN+rVV10 is usually too narrow, so it needn't be nearer the real one than the gap without."], "values": {"mean_charges_e": {"La": 2.05, "I": -0.6, "Cl": -0.73}, "mean_basin_volumes_Å3": {"La": 20.4, "I": 44.7, "Cl": 26.5}}, "structure": {"cell": {"a": 7.251, "b": 4.486, "c": 7.936, "beta": 113.79}, "sites": [["La", "2e", 0.1745, 0.25, 0.3397], ["I", "2e", 0.7499, 0.25, 0.9348], ["Cl", "2e", 0.0947, 0.25, 0.6758], ["Cl", "2e", 0.6076, 0.25, 0.4181]], "relaxed_in": "r²SCAN+rVV10", "starting_structure": "a calculated one from the Open Quantum Materials Database"}, "ground_state": {"method": "r²SCAN+rVV10", "program": "our DFT code", "energy_above_hull_meV_per_atom": 0, "magnetic_order": "none"}, "run_times": {"this_property": ["Our DFT code, r²SCAN+rVV10 single point with Bader charges (8 atoms, 168 k-points): 29 s on 4 vCPUs (Intel Xeon)."]}}